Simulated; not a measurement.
{"property": "adsorption energy beyond DFT", "adsorbate": "AlMe3", "adsorbate_name": "trimethylaluminium", "adsorbate_formula": "C3H9Al", "surface": "bare α-Al₂O₃(0001)", "series": ["Adsorption of the methylaluminium chlorides on bare α-Al₂O₃(0001), changing the number of Cl", "Adsorption of compounds of Al on bare α-Al₂O₃(0001), changing the ligands", "Adsorption of the compounds MMe3 on bare α-Al₂O₃(0001), changing the central atom M", "Adsorption of AlMe3 on bare oxides, changing the oxide", "Adsorption of AlMe3 on bare Al₂O₃, changing its form and face", "Adsorption of AlMe3 on α-Al₂O₃(0001), changing how the surface is ended"], "definition": "The energy of the slab with one adsorbate, less those of the relaxed clean slab and the free adsorbate, so that a negative one means binding. It has no zero-point, thermal or spin–orbit term.", "slab": "The slab was cut from the bulk crystal, with 4 Al–O₃–Al layers, of which the lowest is held. Its back is bare and relaxed. Its cell has 56 Al and 84 O, and one adsorbate on one side, which is 0.73 per nm².", "structures": "A value beyond DFT is from single points on r²SCAN+rVV10's lattice and structures, and not at its own minimum. The structure with the adsorbate is the lowest found in which it stays whole, from poses that learned potentials proposed. Its Al is bonded to 3 O of the surface; 3 of its C are each bonded to 1 Al of the surface.", "methods": {"RPA": "Exact exchange and the RPA's correlation on PBEsol's orbitals, with PAW, cutoffs of 570 eV for the orbitals and 200 eV for the response, and the DFT code's own corrections for that cutoff and for the mesh. It takes the whole slab, without spin, in a cell 20 Å high, with the Γ point, and the free adsorbate in a box. rSE adds renormalised single excitations.", "the functionals": "Plane-wave PAW DFT, with a dipole correction and Gaussian smearing of 0.01 eV, extrapolated to none. r²SCAN+rVV10 relaxed the slabs at a cutoff of 570 eV with the Γ point. rev-vdW-DF2, RPBE-D3, HSE06-D3 and ωB97M-V are self-consistent single points on those structures, at 510 eV (570 for ωB97M-V). D3 is the dftd3 library's, with zero damping for RPBE and Becke–Johnson damping for HSE06. The free adsorbate is in a box, at Γ, relaxed from a conformer that the learned potential OrbMol chose. The DFT code's cutoffs are the middle of a smooth edge, and its single points have its search for lower electronic states. The slab's runs have no spin, and that with the adsorbate was tested for a magnetic state."}, "known_errors": {"beyond DFT": "This sort of face and adsorbate is unchecked against measurements. Against 25 measured energies of small molecules on bare MgO, TiO₂ and ZnO, RPA+rSE erred by 0.15 eV (24%) on average, nearly all by binding too strongly, which met our marks; RPA erred by 0.09 eV (15%) on average, which met our marks; r²SCAN+rVV10 erred by 0.12 eV (20%) in the same cases. In 76 adsorptions on covalent faces, mostly weak ones (with a median of 0.4 eV), correcting a cluster to CCSD(T) moved RPA+rSE by 0.03 eV (6%) on average, and the RPA alone lay 0.09 eV (17%) from the result. In tests of convergence alone, a finer mesh or a higher response cutoff moved the RPA by 0.01 eV (1%) on average.", "the functionals": "Against 25 measured energies of small molecules on bare MgO, TiO₂ and ZnO, r²SCAN+rVV10 passed our check. It missed them by 0.12 eV on average (20% of their mean), always binding too strongly, and changes between like cases by 0.08 eV (23%). The other methods' errors in the energies were 9% in rev-vdW-DF2, 17% in RPBE-D3, 24% in HSE06-D3 and 19% in ωB97M-V. None of those adsorbates had Al, so this case counts as unchecked. In 76 adsorptions of molecules on silicon and, less often, its oxide and nitride, mostly weak ones, the mean differences from our values corrected to CCSD(T) were 8% (0.05 eV) for r²SCAN+rVV10, 10% for rev-vdW-DF2, 12% for ωB97M-V, 15% for RPBE-D3 and 17% for HSE06-D3. In 70 random cases, two searches that were at least as thorough as this one differed by over 0.05 eV in five (by up to 1.2 eV, or about 50%), and in a sixth only one of them found a minimum with the molecule whole. So a lower structure is missed in a few per cent or more. In 25 cases, 1.3 to 2 times the area moved the energy by 0.02 eV on average (1%), and 0.19 at most. In 27 cases on nine crystalline faces, a slab half as thick again moved it by 0.01 eV on average (1%) and 0.08 at most, but on rutile TiO₂(110) the thickness moved it by up to 0.3 eV (12%)."}, "notes": ["The energies count from a single molecule, but its vapour can be largely dimers or larger clusters, from which it would bind less strongly.", "In r²SCAN+rVV10 the search also met a lower product of a reaction, so the whole adsorbate is at best metastable."], "adsorption_energy_eV": {"RPA+rSE": -3.6, "RPA": -3.43, "r²SCAN+rVV10": -3.96, "rev-vdW-DF2": -3.52, "RPBE-D3": -3.42, "HSE06-D3": -4.04, "ωB97M-V": -3.85}, "agreement": "All the methods agree on the sign.", "parts_of_RPA+rSE_eV": {"without_correlation": -1.99, "RPA_correlation": -1.44, "single_excitations": -0.17}, "structure": {"about": "In Å, from the slab's nearest atom, with z along the outward normal.", "cell_ang": [[12.576, 0.0, 0.0], [-6.288, 10.891, 0.0], [0.0, 0.0, 28.0]], "adsorbate": ["Al -1.32 0.53 1.27", "C -2.81 1.69 2.49", "H -2.09 1.72 3.31", "H -3.61 0.99 2.75", "H -3.29 2.68 2.64", "C 0.42 1.25 2.49", "H 0.11 0.60 3.31", "H 0.20 2.28 2.74", "H 1.53 1.18 2.64", "C -1.57 -1.34 2.48", "H -1.96 -0.74 3.32", "H -2.20 -2.25 2.63", "H -0.57 -1.68 2.73"], "nearest_atoms_of_the_slab": ["O 0.00 0.00 0.00", "O -2.44 -0.35 0.00", "O -1.53 1.94 0.00", "Al -2.17 -2.02 0.55", "Al -3.11 2.53 0.56", "Al 1.31 1.07 0.56", "Al -1.32 0.53 -1.41", "O -0.67 -2.64 -0.02", "O 1.09 2.67 -0.02", "O -4.39 1.55 -0.02", "O -3.45 -3.06 0.07", "O -3.37 4.17 0.07", "O 2.85 0.48 0.07", "Al 0.46 -1.56 -0.87", "Al -4.02 0.03 -0.87", "Al -0.41 3.11 -0.87", "O 1.96 -1.96 0.06", "O -0.81 4.61 0.06", "O -5.11 -1.07 0.06", "O -0.92 -1.07 -2.18", "O -2.91 0.98 -2.18", "O -0.14 1.68 -2.18", "O 3.66 3.09 0.06", "O -1.59 -5.06 0.06", "O -6.03 3.56 0.06"]}, "run_times": ["the RPA on PBEsol's orbitals, in the DFT code (153 atoms): 52 s on one H200.", "the RPA on PBEsol's orbitals, in the DFT code (140 atoms): 59 s on one H100.", "the RPA on PBEsol's orbitals, for the free adsorbate, in the DFT code (13 atoms): 27 s on one H100."]}